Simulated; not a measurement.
{"formula": "ScPd8Sb2", "space_group": "C2/m", "property": "orbital make-up of the electronic states", "method": {"name": "r²SCAN, with Löwdin's projections of the states", "program": "our DFT code", "known_error": "In our tests on 61 crystals, our DFT code and VASP agreed within 0.05 eV on a centre and 1 point on a share nine times in ten, but another choice of orbitals often changes a share by 10 to 60% of itself, and typically moves a centre by 0.1 eV, or by 0.3 for an early metal's d and 0.7 for a metal's p."}, "notes": ["Our DFT code projects the states on free atoms' orbitals, made orthogonal by Löwdin's method, and our own script averages over energy, so counts and shares are approximate.", "A shell's centre is the mean energy of the middle 80% of its filled states, over all its element's atoms, and its marks are the means around their 10% and 90% points. Its count includes its share of the bonds, so a formally empty shell has one too.", "Energies are from the Fermi level, and states are counted down to −12 eV, or −17 for Sc 3d, Sb 5s and Sb 5p. A shell may have gaps between its marks, so its centre is a mean and needn't be a level. Weight in a distant band can pull a mark far out, and the centre too.", "Densities of states are of both spins, and are converged to about 5%, except beside narrow peaks and in dips. Those at the Fermi level are averaged over about 0.1 eV, so beside a steep edge they take in its tail.", "The rest of the states lies in shells that aren't named, such as most elements' outer s, or in no orbital, as between the atoms. Most metals' empty p shells aren't projected on, so their neighbours' counts and shares take in part of that weight.", "The d shell of Sc is wide enough to take in part of the neighbours' states, so its weight in the filled states and at the Fermi level can be too high.", "These states are calculated without spin–orbit coupling, which would split Sb 5p."], "structure": {"cell": {"a": 14.812, "b": 4.081, "c": 6.542, "beta": 112.03}, "sites": [["Sc", "2a", 0, 0, 0], ["Pd", "4i", 0.0891, 0, 0.4554], ["Pd", "4i", 0.1746, 0, 0.929], ["Pd", "4i", 0.3504, 0, 0.7814], ["Pd", "4i", 0.4646, 0, 0.2542], ["Sb", "4i", 0.3026, 0, 0.3338]], "relaxed_in": "r²SCAN", "starting_structure": "a calculated one from the Alexandria database"}, "values": {"filled_shells": {"Sc 3d": {"electrons_per_atom": 1.6, "centre_eV": -2.53, "lower_mark_eV": -4.5, "upper_mark_eV": -0.4}, "Pd 4d": {"electrons_per_atom": 9.4, "centre_eV": -2.84, "lower_mark_eV": -4.7, "upper_mark_eV": -1.2}, "Sb 5s": {"electrons_per_atom": 1.6, "centre_eV": -9.95, "lower_mark_eV": -11.3, "upper_mark_eV": -2.3}, "Sb 5p": {"electrons_per_atom": 3.2, "centre_eV": -4.26, "lower_mark_eV": -6.1, "upper_mark_eV": -0.7}}, "states_at_the_fermi_level_per_eV_per_atom": 0.36, "mean_states_per_eV_per_atom_in_ranges_from_the_fermi_level": {"−1.5 to 0 eV": 0.92, "−0.3 to 0 eV": 0.45, "0 to 0.3 eV": 0.31, "0 to 1.5 eV": 0.3}, "shares_at_the_fermi_level_percent": {"Pd 4d": 47, "Sb 5p": 22, "Sc 3d": 9, "Sb 5s": 3, "the rest": 20}, "states_at_the_fermi_level_per_eV_per_atom_of_its_element": {"Sc 3d": 0.35, "Pd 4d": 0.23, "Sb 5s": 0.053, "Sb 5p": 0.44}}, "ground_state": {"method": "r²SCAN", "program": "our DFT code", "energy_above_hull_meV_per_atom": 51, "magnetic_order": "none"}, "notes_on_the_results": {"notes": ["Within 1.5 eV of the Fermi level the density of states, per eV and atom and averaged over about 0.1 eV, is highest (1.56) at −1.45 eV. Within 1.5 eV of the Fermi level it is lowest (0.23) at +1.00 eV."]}, "run_times": {"this_property": ["Our DFT code, r²SCAN single point with density of states (11 atoms, 486 k-points, 3,179-point k-mesh for the density of states): 46 s on 16 vCPUs (AMD EPYC)."]}}